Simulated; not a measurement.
{"formula": "MgAuO2", "space_group": "P-1", "property": "electric field gradients and quadrupole couplings", "method": {"name": "r²SCAN", "program": "dft", "known_error": "These runs use's own PAW data, which differ from the ground state's."}, "notes": ["The gradients are for atoms at rest. Vzz is the tensor's principal value of largest size. A coupling is the size of eQVzz/h, for the isotope's tabulated quadrupole moment Q (Stone, IAEA, INDC(NDS)-0833, 2021). A site's number counts its element's sites in the structure's order.", "Spin–orbit coupling is left out, which can move the gradients at and beside Au. In our tests it moved some heavy elements' by next to nothing, and Bi's in Bi₂Se₃ by over half.", "The remaining notes are on the crystal's structure and ground state.", "In our tests on compounds of Rh, Ir, Pd, Pt or Au with oxygen or a halogen, the gap in r²SCAN was typically 30 to 50% narrower than HSE06's, which may itself be too wide."], "caution": "Some of these results are doubtful; see the notes after them.", "values": {"sites": {"Mg": {"Vzz_1e21_V_per_m2": 2.06, "asymmetry": 0.74, "isotope": "25Mg", "quadrupole_coupling_size_MHz": 9.93, "highest_NQR_line_MHz": 2.74}, "Au1": {"Vzz_1e21_V_per_m2": -38.9, "asymmetry": 0.63, "Vzz_axis": "towards a neighbouring O", "isotope": "197Au", "quadrupole_coupling_size_MHz": 515, "highest_NQR_line_MHz": 274}, "Au2": {"Vzz_1e21_V_per_m2": 9.85, "asymmetry": 0.75, "Vzz_axis": "at 70° to its shortest bond (to O)", "isotope": "197Au", "quadrupole_coupling_size_MHz": 130, "highest_NQR_line_MHz": 71.0}, "O1": {"Vzz_1e21_V_per_m2": -10.8, "asymmetry": 0.93, "isotope": "17O", "quadrupole_coupling_size_MHz": 6.69, "highest_NQR_line_MHz": 1.79}, "O2": {"Vzz_1e21_V_per_m2": 12.2, "asymmetry": 0.18, "isotope": "17O", "quadrupole_coupling_size_MHz": 7.57, "highest_NQR_line_MHz": 2.26}}}, "structure": {"cell": {"a": 3.846, "b": 5.189, "c": 5.829, "alpha": 110.08, "beta": 108.49, "gamma": 97.76}, "sites": [["Mg", "2i", 0.1993, 0.7689, 0.4955], ["Au", "1a", 0, 0, 0], ["Au", "1e", 0.5, 0.5, 0], ["O", "2i", 0.1258, 0.6521, 0.7833], ["O", "2i", 0.3677, 0.2024, 0.6329]], "relaxed_in": "r²SCAN", "starting_structure": "a calculated one from the Alexandria database"}, "ground_state": {"method": "r²SCAN", "program": "dft", "energy_above_hull_meV_per_atom": 84, "magnetic_order": "none"}, "notes_on_the_results": {"notes": ["By Löwdin's projections in the DFT code, Au1's d orbitals hold 9.56 electrons, and dxy + dx²−y² − (dxz + dyz)/2 − dz² is +0.38, with z along the axis of Vzz; Au2's d orbitals hold 9.04 electrons, and dxy + dx²−y² − (dxz + dyz)/2 − dz² is +0.23, with z along the axis of Vzz. These counts move charge from anions to cations, so they compare only between sites with like neighbours, and to about 0.03 electron. A positive imbalance makes Vzz more positive, but uneven p orbitals, which aren't counted, often outweigh it.", "The gradient at Au1 and Au2 is less sure than the known error says. Those of linear gold(I) were 11 to 38% too small, and those of square-planar gold(III) up to 1.9 mm/s off, most of all where the measured one is near zero.", "Where the asymmetry is near 1, Vzz's sign and axis say little.", "The remaining notes are on the crystal's structure and ground state.", "Another structure of this formula, one from the Materials Project in space group Cmmm, lies 18 meV per atom below the crystal."]}, "run_times": {"this_property": ["r²SCAN single point with electric field gradients (8 atoms, 396 k-points): 35 s on 4 vCPUs (Intel Xeon).", "r²SCAN single point (8 atoms, 396 k-points): 24 s on 4 vCPUs (AMD EPYC).", "Together these used 3.9 vCPU-minutes."]}}